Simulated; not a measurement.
{"formula": "Mn21Si2C6", "space_group": "R3", "property": "electric field gradients and quadrupole couplings", "method": {"name": "r²SCAN", "program": "dft", "known_error": "In our tests on 74 crystals, none a known magnet or with a U, 83 quadrupole couplings lay typically 10% from the measured ones, but small ones can be far off, and in four salts with nearly degenerate d orbitals Fe's Mössbauer splittings were mostly 1.6 to 3 times too large."}, "notes": ["The gradients are for atoms at rest. Vzz is the tensor's principal value of largest size. A coupling is the size of eQVzz/h, for the isotope's tabulated quadrupole moment Q (Stone, IAEA, INDC(NDS)-0833, 2021). A site's number counts its element's sites in the structure's order.", "The gradients are those of the magnetic state, whose order, uneven filling of the orbitals or slight distortion can give a site a gradient or an asymmetry that the structure's symmetry forbids. Where it makes a site's atoms differ, the largest is given. An NQR line leaves out the hyperfine field of that order, which would split it.", "The remaining notes are on the crystal's structure and ground state.", "r²SCAN can give a metal moments that are too large, or that the real one lacks, and can choose the wrong order.", "r²SCAN's large moments on Mn made several metals' volumes over 5% too large in our tests."], "caution": "Some of these results are doubtful; see the notes after them.", "structure": {"cell": {"a": 7.491, "c": 18.651}, "sites": [["Mn", "3a", 0, 0, 0], ["Mn", "3a", 0, 0, 0.2312], ["Mn", "3a", 0, 0, 0.6132], ["Mn", "9b", 0.0028, 0.6738, 0.95], ["Mn", "9b", 0.0132, 0.3373, 0.9482], ["Mn", "9b", 0.0183, 0.509, 0.7419], ["Mn", "9b", 0.0949, 0.5523, 0.1685], ["Mn", "9b", 0.1793, 0.3597, 0.8224], ["Mn", "9b", 0.2158, 0.4493, 0.3951], ["Si", "3a", 0, 0, 0.3587], ["Si", "3a", 0, 0, 0.8628], ["C", "9b", 0.0414, 0.5198, 0.8547], ["C", "9b", 0.183, 0.8115, 0.7113]], "relaxed_in": "r²SCAN", "starting_structure": "a calculated one from the Alexandria database"}, "values": {"sites": {"Mn1": {"Vzz_1e21_V_per_m2": 2.0, "asymmetry": 0.0, "Vzz_axis": "along c", "isotope": "55Mn", "quadrupole_coupling_size_MHz": 16.0, "highest_NQR_line_MHz": 4.79}, "Mn2": {"Vzz_1e21_V_per_m2": 0.19, "asymmetry": 0.0, "Vzz_axis": "along c", "isotope": "55Mn", "quadrupole_coupling_size_MHz": 1.51, "highest_NQR_line_MHz": 0.453}, "Mn3": {"Vzz_1e21_V_per_m2": -0.12, "asymmetry": 0.0, "Vzz_axis": "along c", "isotope": "55Mn", "quadrupole_coupling_size_MHz": 0.925, "highest_NQR_line_MHz": 0.277}, "Mn4": {"Vzz_1e21_V_per_m2": 3.19, "asymmetry": 0.26, "Vzz_axis": "at 89° to its shortest bond (to C)", "isotope": "55Mn", "quadrupole_coupling_size_MHz": 25.5, "highest_NQR_line_MHz": 7.54}, "Mn5": {"Vzz_1e21_V_per_m2": 3.12, "asymmetry": 0.25, "Vzz_axis": "at 85° to its shortest bond (to C)", "isotope": "55Mn", "quadrupole_coupling_size_MHz": 24.9, "highest_NQR_line_MHz": 7.37}, "Mn6": {"Vzz_1e21_V_per_m2": 2.26, "asymmetry": 0.9, "Vzz_axis": "at 68° to its shortest bond (to C)", "isotope": "55Mn", "quadrupole_coupling_size_MHz": 18.0, "highest_NQR_line_MHz": 4.85}, "Mn7": {"Vzz_1e21_V_per_m2": 4.1, "asymmetry": 0.61, "Vzz_axis": "at 78° to its shortest bond (to C)", "isotope": "55Mn", "quadrupole_coupling_size_MHz": 32.7, "highest_NQR_line_MHz": 9.22}, "Mn8": {"Vzz_1e21_V_per_m2": 2.38, "asymmetry": 0.3, "Vzz_axis": "at 75° to its shortest bond (to C)", "isotope": "55Mn", "quadrupole_coupling_size_MHz": 19.0, "highest_NQR_line_MHz": 5.6}, "Mn9": {"Vzz_1e21_V_per_m2": 1.99, "asymmetry": 0.86, "Vzz_axis": "at 66° to its shortest bond (to C)", "isotope": "55Mn", "quadrupole_coupling_size_MHz": 15.9, "highest_NQR_line_MHz": 4.3}, "Si1": {"Vzz_1e21_V_per_m2": -1.0, "asymmetry": 0.0}, "Si2": {"Vzz_1e21_V_per_m2": 0.98, "asymmetry": 0.0}, "C1": {"Vzz_1e21_V_per_m2": 0.75, "asymmetry": 0.67}, "C2": {"Vzz_1e21_V_per_m2": 0.63, "asymmetry": 0.97}}}, "ground_state": {"method": "r²SCAN", "program": "dft", "energy_above_hull_meV_per_atom": 139, "magnetic_order": "ferrimagnetic", "kind_of_order_is_decided_in_this_method": false}, "notes_on_the_results": {"notes": ["By Löwdin's projections, Mn4's d orbitals hold 5.72 electrons, and dxy + dx²−y² − (dxz + dyz)/2 − dz² is 0.00, with z along the axis of Vzz; Mn5's d orbitals hold 5.74 electrons, and dxy + dx²−y² − (dxz + dyz)/2 − dz² is +0.01, with z along the axis of Vzz; Mn7's d orbitals hold 5.76 electrons, and dxy + dx²−y² − (dxz + dyz)/2 − dz² is +0.04, with z along the axis of Vzz. These counts move charge from anions to cations, so they compare only between sites with like neighbours, and to about 0.03 electron. A positive imbalance makes Vzz more positive, but uneven p orbitals, which aren't counted, often outweigh it.", "At Si1, Si2, C1 and C2, a coarser mesh of k-points may change the gradient by up to a quarter, or by 0.04 × 10²¹ V/m² where it is small.", "Where the asymmetry is near 1, Vzz's sign and axis say little.", "The remaining notes are on the crystal's structure and ground state.", "The crystal's relaxation began in space group Fm-3m with 29 atoms in the primitive cell, and didn't keep that symmetry.", "The magnetic order is undecided, since the runs disagree on how the lowest states rank."]}, "run_times": {"this_property": ["r²SCAN single point with electric field gradients, 2 runs (29 atoms, spin-polarised): 3.3 min (6×6×6 k-mesh) and 5.7 min (7×7×7 k-mesh) on 16 vCPUs (Intel Xeon).", "r²SCAN single point (29 atoms, 324 k-points, spin-polarised): 7.2 min on 16 vCPUs (Intel Xeon).", "Together these used 4.3 vCPU-hours."]}}